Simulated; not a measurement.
{"formula": "Sr6V9O2S22", "space_group": "P-1", "property": "electronic permittivity and Born charges", "method": {"name": "HSE06 perturbation theory, with the ions held, on the structure from r²SCAN, in its magnetic order", "program": "dft", "known_error": "In our tests of HSE06 on 15 magnetic insulators, beside four in which it gave no value or didn't finish, the electronic permittivity was typically 6% from the measured one, and no crystal's mean error was much over 10%, except in two compounds of Eu, whose values were 20 and 51% too high."}, "notes": ["The indices and the reflectance, at normal incidence, hold well below the gap and above the vibrations, and the polarisability is by Clausius and Mossotti's relation. A single permittivity is a mean over directions, and the single index and the reflectance follow from the mean electronic permittivity. The principal indices are listed lowest first, and the birefringence is their spread.", "Tensors have x along a and y in the plane of a and b, and a Born tensor is that of the atom at its site's listed position, with a row for each direction of the field. An element's sites are numbered in the structure's order.", "The structure's stability wasn't tested in HSE06.", "The remaining notes are on the crystal's structure and ground state.", "r²SCAN can choose the wrong magnetic order, or give one to a crystal that really has none."], "caution": "Some of these results are doubtful; see the notes after them.", "values": {"electronic_permittivity": 10.5, "refractive_index": 3.24, "principal_refractive_indices": [2.234, 3.33, 3.927], "birefringence": 1.692, "reflectance_below_the_gap": 0.279, "electronic_polarisability_Å3_per_formula_unit": 146, "electronic_permittivity_tensor": [[13.4, -0.32, -2.1], [-0.32, 5.32, 1.6], [-2.1, 1.6, 12.8]], "born_charges_e": [{"site": "Sr1", "mean": 2.76, "tensor": [[3.03, -0.29, 0.05], [0.07, 3.42, -0.05], [-0.12, 0.45, 1.85]]}, {"site": "Sr2", "mean": 3.01, "tensor": [[2.35, 0.26, -0.04], [0.21, 3.25, -0.2], [0.44, -0.21, 3.44]]}, {"site": "Sr3", "mean": 2.92, "tensor": [[2.83, -0.07, -0.51], [-0.32, 3.29, -0.18], [-0.71, -0.31, 2.64]]}, {"site": "Sr4", "mean": 2.86, "tensor": [[2.35, -0.64, -0.38], [-0.29, 3.25, -0.12], [-0.23, 0.02, 2.96]]}, {"site": "Sr5", "mean": 2.48, "tensor": [[1.94, 0.72, 0.56], [0.2, 3.19, -0.33], [0.25, -0.54, 2.3]]}, {"site": "Sr6", "mean": 2.88, "tensor": [[2.93, 0.65, -0.29], [0.04, 3.29, -0.03], [0.08, -0.33, 2.41]]}, {"site": "V1", "mean": 2.9, "tensor": [[3.21, -0.08, -0.13], [0.01, 2.49, 0.11], [-0.19, 0.2, 3.01]]}, {"site": "V2", "mean": 3.5, "tensor": [[5.49, 0.88, -1.38], [-1.78, 1.11, 0.84], [-9.47, 1.05, 3.9]]}, {"site": "V3", "mean": -1.97, "tensor": [[-6.01, -0.2, 0.25], [1.6, 0.33, -0.08], [10.29, -1.35, -0.24]]}, {"site": "V4", "mean": 0.5, "tensor": [[2.08, 1.04, 5.01], [0.07, 0.25, -0.73], [-0.16, -1.13, -0.83]]}, {"site": "V5", "mean": 3.04, "tensor": [[4.51, 1.1, -0.9], [-0.29, 1.08, 0.47], [-1.11, 0.43, 3.52]]}, {"site": "V6", "mean": -0.94, "tensor": [[-8.95, -2.15, -4.68], [1.56, 0.93, 0.84], [9.3, 1.75, 5.2]]}, {"site": "V7", "mean": 0.55, "tensor": [[1.85, 2.17, 5.76], [-0.81, 0.37, 0.09], [-3.38, -1.54, -0.58]]}, {"site": "V8", "mean": 1.96, "tensor": [[3.79, -1.18, -4.31], [0.16, 1.15, 0.07], [-0.44, 1.87, 0.94]]}, {"site": "V9", "mean": 2.87, "tensor": [[3.04, 0.35, 0.07], [0.02, 2.48, 0.13], [0.21, -0.11, 3.07]]}, {"site": "O1", "mean": -2.06, "tensor": [[-1.24, 0.12, 0.18], [0.01, -3.57, 0.44], [-0.11, 0.27, -1.37]]}, {"site": "O2", "mean": -1.97, "tensor": [[-1.15, -0.49, 0.21], [0.01, -3.49, 0.5], [-0.11, 0.88, -1.28]]}, {"site": "S1", "mean": -2.34, "tensor": [[-2.58, -0.08, 0.04], [-0.22, -1.4, -0.48], [-0.78, -1.09, -3.05]]}, {"site": "S2", "mean": -1.44, "tensor": [[-1.82, 0.01, -0.47], [0.07, -0.89, -0.19], [0.26, -0.22, -1.62]]}, {"site": "S3", "mean": -0.09, "tensor": [[1.03, -0.46, 0.35], [0.17, -0.43, 0.52], [-0.5, 1.82, -0.86]]}, {"site": "S4", "mean": -0.87, "tensor": [[-0.17, -0.07, 0.82], [-0.27, -0.97, -0.11], [-0.44, 0.15, -1.48]]}, {"site": "S5", "mean": -1.93, "tensor": [[-3.28, 1.63, -1.33], [0.17, -1.56, -0.27], [0.67, -2.47, -0.96]]}, {"site": "S6", "mean": -1.49, "tensor": [[-1.39, 0.12, -0.64], [0.01, -0.88, 0.05], [-0.81, 0.05, -2.2]]}, {"site": "S7", "mean": -2.25, "tensor": [[-3.07, -2.05, 0.03], [0.09, -0.98, -0.43], [0.82, 0.99, -2.69]]}, {"site": "S8", "mean": -1.63, "tensor": [[-1.44, 0.37, 0.91], [0.32, -1.18, -0.56], [0.59, -0.61, -2.28]]}, {"site": "S9", "mean": -1.62, "tensor": [[-2.77, -0.5, 0.32], [-0.4, -1.02, 0], [0.2, 0.17, -1.07]]}, {"site": "S10", "mean": -0.59, "tensor": [[-0.22, 1.46, 0.68], [0.7, -1.21, 0.13], [3.37, -1.0, -0.34]]}, {"site": "S11", "mean": 0.41, "tensor": [[0.96, -1.06, -0.32], [0.33, -0.95, 0.49], [0.42, 1.22, 1.22]]}, {"site": "S12", "mean": -0.4, "tensor": [[-0.56, -0.29, -1.65], [-0.29, -0.95, 0.17], [-2.31, 0.81, 0.31]]}, {"site": "S13", "mean": -1.81, "tensor": [[-1.56, 0.51, -0.05], [-0.35, -1.37, -0.23], [-1.03, -1.06, -2.49]]}, {"site": "S14", "mean": -1.58, "tensor": [[-2.76, -0.52, 0.16], [-0.37, -1.02, -0.04], [-0.04, -0.07, -0.97]]}, {"site": "S15", "mean": -1.47, "tensor": [[-1.33, 0.23, 0.45], [0.31, -1.18, -0.53], [0.51, -0.61, -1.91]]}, {"site": "S16", "mean": -0.38, "tensor": [[-1.02, 0.55, 1.48], [0.12, -1.07, 0.62], [0.86, 0.21, 0.95]]}, {"site": "S17", "mean": -1.62, "tensor": [[-1.54, 0.07, -0.75], [-0.01, -0.9, 0.03], [-0.86, 0.16, -2.42]]}, {"site": "S18", "mean": -1.22, "tensor": [[-1.83, 0.72, 0.06], [0.27, -1.05, -0.01], [0.38, 0.1, -0.79]]}, {"site": "S19", "mean": -2.06, "tensor": [[-2.75, -0.97, -0.31], [-0.25, -1.27, -0.44], [0.03, -1.14, -2.17]]}, {"site": "S20", "mean": -1.58, "tensor": [[-1.21, -0.73, -0.46], [-0.02, -1.04, -0.09], [-0.36, -0.33, -2.49]]}, {"site": "S21", "mean": -1.54, "tensor": [[-1.89, -0.06, -0.14], [0.06, -0.75, -0.25], [0.32, -0.28, -1.97]]}, {"site": "S22", "mean": 2.23, "tensor": [[9.14, -1.03, 1.34], [-0.91, -0.75, -0.18], [-5.84, 1.78, -1.69]]}]}, "structure": {"cell": {"a": 8.935, "b": 12.647, "c": 15.491, "alpha": 78.9, "beta": 89.97, "gamma": 69.87}, "sites": [["Sr", "2i", 0.0202, 0.1617, 0.2958], ["Sr", "2i", 0.0981, 0.1687, 0.0125], ["Sr", "2i", 0.1296, 0.1713, 0.6198], ["Sr", "2i", 0.3672, 0.8429, 0.8812], ["Sr", "2i", 0.4095, 0.8309, 0.498], ["Sr", "2i", 0.4645, 0.8312, 0.2032], ["V", "2i", 0.0182, 0.9584, 0.1715], ["V", "2i", 0.0542, 0.5033, 0.6087], ["V", "2i", 0.1022, 0.4994, 0.8085], ["V", "2i", 0.1996, 0.4955, 0.0391], ["V", "2i", 0.2391, 0.4991, 0.2427], ["V", "2i", 0.3258, 0.5009, 0.4766], ["V", "2i", 0.3737, 0.5046, 0.6762], ["V", "2i", 0.4631, 0.4985, 0.9048], ["V", "2i", 0.4792, 0.0347, 0.3273], ["O", "2i", 0.0548, 0.895, 0.8501], ["O", "2i", 0.4488, 0.1112, 0.6493], ["S", "2i", 0.0168, 0.3921, 0.0787], ["S", "2i", 0.046, 0.9093, 0.5132], ["S", "2i", 0.05, 0.6209, 0.1353], ["S", "2i", 0.0981, 0.3747, 0.296], ["S", "2i", 0.122, 0.6055, 0.3548], ["S", "2i", 0.1479, 0.8998, 0.2984], ["S", "2i", 0.1621, 0.3848, 0.5053], ["S", "2i", 0.1722, 0.9029, 0.0699], ["S", "2i", 0.1799, 0.1012, 0.8269], ["S", "2i", 0.1867, 0.6345, 0.5638], ["S", "2i", 0.2387, 0.3714, 0.7193], ["S", "2i", 0.2631, 0.6181, 0.7821], ["S", "2i", 0.3039, 0.3813, 0.932], ["S", "2i", 0.3203, 0.907, 0.6751], ["S", "2i", 0.3256, 0.0933, 0.4281], ["S", "2i", 0.329, 0.6293, 0.9931], ["S", "2i", 0.3472, 0.0931, 0.2004], ["S", "2i", 0.3875, 0.3751, 0.1507], ["S", "2i", 0.4176, 0.6052, 0.2075], ["S", "2i", 0.4468, 0.3927, 0.3654], ["S", "2i", 0.4548, 0.0909, 0.9848], ["S", "2i", 0.4743, 0.6228, 0.4165]], "relaxed_in": "r²SCAN", "starting_structure": "a measured one from the Crystallography Open Database"}, "ground_state": {"method": "r²SCAN", "program": "dft", "energy_above_hull_meV_per_atom": 0, "magnetic_order": "ferromagnetic", "kind_of_order_is_decided_in_this_method": false}, "notes_on_the_results": {"notes": ["Where the gap without exact exchange is narrow or closed, as it is here, HSE06's electronic permittivity can be far off.", "In HSE06, a Born tensor on V differs from its transpose by over 8 e, as in very few of our runs. So the electrons may be near an instability, and these values far off.", "The remaining notes are on the crystal's structure and ground state.", "The crystal's relaxation began in space group R-3 with 39 atoms in the primitive cell, and didn't keep that symmetry.", "The magnetic order is undecided, since an order that lay near or below parallel spins in rougher runs has no final run on this structure.", "Without a U, the gap in r²SCAN of a compound with moments on an open d shell can be several times too narrow."]}, "run_times": {"this_property": ["HSE06 single point (78 atoms, 6 k-points, spin-polarised): 18 min on 16 vCPUs (Intel Xeon).", "HSE06 DFPT permittivity and Born charges with their ground state (78 atoms, 6 k-points, further k-points of its own for the field's response, spin-polarised): 5.0 h on 32 vCPUs (Intel Xeon).", "Together these used 164 vCPU-hours."]}}